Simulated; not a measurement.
{"formula": "CeIr2", "space_group": "Fd-3m", "property": "relaxed structure and ground state", "method": {"name": "BEEF-vdW", "program": "VASP 6.6.1", "in_general": "The crystal is relaxed with density functional theory in VASP, a plane-wave PAW code, using BEEF-vdW, a nonlocal van der Waals functional that was trained on molecules, solids and surfaces, with spin. DFT starts from a learned potential's guess (PET-MAD or PET-OMat) where that lies near the starting structure, and from the starting structure too where the guess goes far. A few collinear magnetic orders are tried wherever a moment survives, and the relaxation keeps the starting symmetry unless such an order lowers it. All this is at 0 K, for perfectly ordered crystals, without zero-point energy, spin–orbit coupling or a Hubbard U. VASP gives the energies, forces and stresses, and our own optimiser moves the atoms and the cell, with the stress corrected for the finite cutoff."}, "notes": ["Ce's 4f electrons are in the valence. Functionals often place such levels poorly, and we haven't tested BEEF-vdW on them."], "structure": {"origin_choice": 2, "cell": {"a": 7.66}, "sites": [["Ce", "8a", 0.125, 0.125, 0.125], ["Ir", "16d", 0.5, 0.5, 0.5]], "relaxed_in": "BEEF-vdW", "starting_structure": "a calculated one from the Materials Project", "before_relaxation": {"space_group": "Fd-3m", "origin_choice": 2, "cell": {"a": 7.595}, "sites": [["Ce", "8a", 0.125, 0.125, 0.125], ["Ir", "16d", 0.5, 0.5, 0.5]]}}, "values": {"volume_Å3_per_atom": 18.73, "density_g_per_cm3": 15.5, "formation_energy_eV_per_atom": -0.781, "band_gap_eV": 0.0, "magnetic_order": "none"}, "notes_on_the_results": {"notes": ["Relaxed CeIr₂: space group Fd-3m, 6 atoms in the primitive cell, 18.73 Å³ per atom, 15.50 g/cm³", "Neighbours: Ce has 12 Ir at 3.18 Å and 4 Ce at 3.32 Å. Ir has 6 Ir at 2.71 Å and 6 Ce at 3.18 Å [icosahedron].", "Formation energy: −0.781 eV per atom, from fcc Ce (space group Fm-3m) and fcc Ir (space group Fm-3m).", "Magnetism: no moments. No lower state came from starting with parallel or opposed spins.", "Band gap (BEEF-vdW): none, so it is a metal. The density of states at the Fermi level, averaged over about 0.1 eV, is 2.02 per eV per atom."]}, "run_times": {"this_calculation": ["VASP, BEEF-vdW single point, 8 runs: from 98 s (6 atoms, 6×6×6 k-mesh, light settings) to 37 min (12 atoms, 108 k-points, spin-polarised, light settings) on 16 vCPUs (AMD EPYC), summing to 85 min.", "The learned potential PET-OMat, finite-difference Hessian to precondition DFT's relaxation (6 atoms): 14 s on 4 vCPUs (AMD EPYC).", "VASP, BEEF-vdW relaxation (6 atoms, 6×6×6 k-mesh, 3 steps): 5.3 min on 16 vCPUs (AMD EPYC).", "VASP, BEEF-vdW single point with band energies (6 atoms, 432 k-points, bands at 45 k-points): 2.7 min on 16 vCPUs (AMD EPYC).", "Together these used 25 vCPU-hours."]}}